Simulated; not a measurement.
{"formula": "Sr2MnTiO6", "space_group": "P4/mmm", "property": "Bader charges", "method": {"name": "r²SCAN+U (U = 1.7 eV on Mn and 1.4 eV on Ti), with Bader's analysis of the density", "program": "our DFT code", "known_error": "In our tests on over 100 crystals, our DFT code's and VASP's mean charges of an element differed by 0.01 e in the median, and by about 0.3 e at most, in perchlorates, where our DFT code's match a calculation with all the electrons."}, "notes": ["Sites are numbered by element in the order of the structure's list, and are given only where an element's atoms differ by 0.05 e or more.", "A Bader charge is not an oxidation state: in a salt it's usually smaller, and in an alloy it also counts how the atoms share the space.", "Our own script averages the atoms' charges, and gives any maximum of the density on a bond between two like atoms of a non-metal or metalloid to those atoms.", "The remaining notes are on the crystal's structure and ground state.", "In our tests on oxides, the gap in r²SCAN with a U missed measured ones by 0.5 eV on average, and was about as often too wide as too narrow.", "r²SCAN+U can choose the wrong magnetic order, or give one to a crystal that really has none."], "structure": {"cell": {"a": 3.859, "c": 7.701}, "sites": [["Sr", "2g", 0, 0, 0.2441], ["Mn", "1c", 0.5, 0.5, 0], ["Ti", "1d", 0.5, 0.5, 0.5], ["O", "2e", 0, 0.5, 0.5], ["O", "2f", 0, 0.5, 0], ["O", "2h", 0.5, 0.5, 0.2444]], "relaxed_in": "r²SCAN+U (U = 1.7 eV on Mn and 1.4 eV on Ti)", "starting_structure": "a calculated one from the Materials Project"}, "values": {"mean_charges_e": {"Sr": 1.63, "Mn": 2.02, "Ti": 2.38, "O": -1.27}, "charges_of_unlike_sites_e": {"O1": -1.32, "O2": -1.23, "O3": -1.27}, "mean_basin_volumes_Å3": {"Sr": 15.0, "Mn": 6.6, "Ti": 6.5, "O": 11.9}}, "ground_state": {"method": "r²SCAN+U", "program": "our DFT code", "energy_above_hull_meV_per_atom": 21, "magnetic_order": "antiferromagnetic"}, "notes_on_the_results": {"notes": ["The remaining notes are on the crystal's structure and ground state.", "The crystal lies 21 meV per atom above another structure of this formula, one from the Materials Project in space group Fm-3m."]}, "run_times": {"this_property": ["Our DFT code, r²SCAN+U single point with Bader charges (20 atoms, 200 k-points, spin-polarised): 9 s on 16 vCPUs (AMD EPYC)."]}}